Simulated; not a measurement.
{"formula": "MnVI4", "space_group": "P2/m", "property": "orbital make-up of the electronic states", "method": {"name": "r²SCAN+U+rVV10 (U = 1.7 eV on Mn and 1 eV on V), with Löwdin's projections of the states", "program": "our DFT code", "known_error": "In our tests on eleven compounds of Cr to Ni, VASP's U, which acts on other orbitals than our DFT code's, gave the d states 1 to 9 points more of the valence edge, in one made the lowest empty state another band's, and moved the d states' centre up by up to 0.4 eV and the anion's p down by up to 0.6 in the five where those were compared, while another choice of orbitals often changes a share by 10 to 60% of itself."}, "notes": ["Our DFT code projects the states on free atoms' orbitals, made orthogonal by Löwdin's method, and our own script averages over energy, so counts and shares are approximate.", "A shell's centre is the mean energy of the middle 80% of its filled states, over all its element's atoms, and its marks are the means around their 10% and 90% points. Its count includes its share of the bonds, so a formally empty shell has one too.", "Energies are from the valence-band top, and states are counted down to −12 eV, or −17 for V 3d and I 5p. A shell may have gaps between its marks, so its centre is a mean and needn't be a level. Weight in a distant band can pull a mark far out, and the centre too.", "The U lowers the filled states of the shell that it acts on and raises the empty ones, so these figures depend on its size.", "The shares of the highest filled and the lowest empty state are means over any states that are degenerate with them. Those within 0.3 eV can differ, since a flatter band nearby can outweigh that state.", "The rest of the states lies in shells that aren't named, such as most elements' outer s, or in no orbital, as between the atoms. Most metals' empty p shells aren't projected on, so their neighbours' counts and shares take in part of that weight.", "These states are calculated without spin–orbit coupling, which would split I 5p.", "The remaining notes are on the crystal's structure and ground state.", "In our tests on five chlorides and bromides, the gap in r²SCAN with a U was up to 1.5 eV too narrow.", "r²SCAN+U+rVV10 can choose the wrong magnetic order, or give one to a crystal that really has none."], "caution": "The crystal's structure or ground state is in some doubt; see the notes after the results.", "values": {"filled_shells": {"Mn 3d": {"electrons_per_atom": 5.2, "centre_eV": -4.1, "lower_mark_eV": -4.6, "upper_mark_eV": -2.1}, "V 3d": {"electrons_per_atom": 3.7, "centre_eV": -0.74, "lower_mark_eV": -2.8, "upper_mark_eV": -0.1}, "I 5p": {"electrons_per_atom": 5.4, "centre_eV": -2.34, "lower_mark_eV": -4.0, "upper_mark_eV": -0.9}}, "shares_within_0.3_eV_of_the_valence_band_top_percent": {"V 3d": 73, "I 5p": 24, "Mn 3d": 2, "the rest": 2}, "shares_within_0.3_eV_of_the_conduction_band_bottom_percent": {"V 3d": 55, "Mn 3d": 25, "I 5p": 12, "the rest": 8}, "shares_of_the_highest_filled_state_percent": {"V 3d": 48, "I 5p": 46, "Mn 3d": 5, "the rest": 1}, "shares_of_the_lowest_empty_state_percent": {"Mn 3d": 75, "V 3d": 6, "I 5p": 1, "the rest": 17}}, "structure": {"cell": {"a": 7.118, "b": 4.121, "c": 6.8, "beta": 89.97}, "sites": [["Mn", "1a", 0, 0, 0], ["V", "1e", 0.5, 0.5, 0], ["I", "2m", 0.3376, 0, 0.2393], ["I", "2n", 0.1709, 0.5, 0.7562]], "relaxed_in": "r²SCAN+U+rVV10 (U = 1.7 eV on Mn and 1 eV on V)", "starting_structure": "a calculated one from the Alexandria database"}, "ground_state": {"method": "r²SCAN+U+rVV10", "program": "our DFT code", "energy_above_hull_meV_per_atom": 0, "magnetic_order": "antiferromagnetic"}, "notes_on_the_results": {"notes": ["The remaining notes are on the crystal's structure and ground state.", "In its magnetic order, a distortion shifts atoms by up to 0.01 Å, which is averaged out in the structure that is given."]}, "run_times": {"this_property": ["Our DFT code, r²SCAN+U+rVV10 single point with density of states (12 atoms, 54 k-points, 504-point k-mesh for the density of states, spin-polarised): 4.6 min on 16 vCPUs (Intel Xeon)."]}}